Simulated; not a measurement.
{"material": "amorphous Zn₅₃Si₂₈W₁₉ oxide", "family": "amorphous oxide semiconductors", "design": {"base": "Zn", "second": "Si", "second_percent": 28, "third": "W", "third_percent": 19, "fourth": null, "fourth_percent": 0}, "nominal_atomic_percent": {"O": 62.41, "Si": 10.53, "W": 7.14, "Zn": 19.92}, "method": "One cell of this glass, which learned potentials quenched from the melt and DFT then relaxed. One cell's values scatter about the glass's. Springs kept the hot anions from pairing. So fast a quench leaves more disorder than a real glass has, and the composition may really crystallise or unmix. VASP then calculated the cells in r²SCAN+rVV10 at one k-point, without spin. A cell counts as relaxed if no force is over 0.15 eV/Å. A learned potential proposes how the ions follow a strain or a field, and directions in which it slides are pinned. That can leave one cell's modulus a fifth too high. The moduli are Voigt's averages, an upper bound. Neighbours are counted within 1.32 times the cation's usual distance to its three nearest anions, and their means are over the cations. The mean bond length averages each kind of bond's median. The formation energy is from the elements' crystals and molecules, whose runs had their own cutoff and k-meshes, with no correction. The electrons' responses are plain r²SCAN's. The spectrum is of independent electrons on a finer mesh, with the empty bands raised by HSE06's shift. Tauc's line is fitted where α is 30,000 to 200,000 per cm, and no gap is given where it ends well below the cells' lowest transitions. The index is at 633 nm, from ε∞ in a finite field, with that spectrum's dispersion.", "check_against_measurements": {"summary": "Against measurements on dense films and bulk glasses of oxides and oxynitrides, this method's mean error, and its root-mean-square error in a change, were: density 1% low and 5% (45 cases); Young's modulus 18% low and 21% (29 cases); index 1% high and 3% (34 cases); dielectric constant κ 3% low and 37% (76 cases); Tauc gap 13% low and 23% (31 cases, and 1 with no value). Over amorphous materials of all sorts, they were 1% high and 2% for 50 bond lengths, and 1% high and 13% for 53 coordination numbers. No formation energy or thermal conductivity was compared.", "properties": {"density": {"bar": "met", "least_change_taken_as_resolved": "12%"}, "Young's modulus": {"bar": "missed, with an error in a change of 21% (23% among films), against a bar of 11% and 64% for predicting no change", "least_change_taken_as_resolved": "26%"}, "refractive index": {"bar": "missed, with an error in a change of 4.1% among films, against a bar of 3.5% and 19% for predicting no change", "least_change_taken_as_resolved": "7%"}, "dielectric constant κ": {"bar": "missed, with an error in a change of 37% (45% among films), against a bar of 15% and 90% for predicting no change", "least_change_taken_as_resolved": "57%"}, "mean bond length": {"bar": "missed, with an error in a change of 2.7% among films, against a bar of 2% and 22% for predicting no change", "least_change_taken_as_resolved": "4%"}, "mean coordination number": {"bar": "missed, with an error in a change of 13% (15% among films), against a bar of 10% and 69% for predicting no change", "least_change_taken_as_resolved": "17%"}}}, "atoms_in_the_cell": {"O": 60, "Si": 10, "W": 7, "Zn": 19}, "density_g_per_cm3": 4.71, "youngs_modulus_gpa": 48.802, "mean_coordination": 4.083, "mean_bond_length_angstrom": 1.832, "formation_energy_ev_per_atom": -2.199, "static_dielectric_constant": 7.819, "refractive_index": 1.764, "tauc_gap_ev": 4.643, "bulk_modulus_gpa": 33.643, "shear_modulus_gpa": 19.393, "electronic_dielectric_constant": 3.02, "hse06_gap_between_levels_at_gamma_ev": 4.333, "failures": [], "structure_from_the_learned_potential": {"cubic_cell_side_angstrom": 11.111, "positions_angstrom": {"O": [[3.998, 4.218, 7.228], [6.774, 7.759, 2.391], [1.603, 5.711, 1.199], [1.534, 2.774, 8.168], [2.575, 4.08, 2.844], [7.92, 2.338, 6.264], [5.425, 8.488, 0.217], [0.982, 4.039, 10.573], [2.698, 2.164, 5.333], [5.348, 3.285, 1.788], [8.466, 7.428, 9.402], [8.804, 1.213, 3.93], [0.329, 6.61, 3.679], [4.851, 0.54, 10.849], [7.774, 1.591, 8.943], [10.077, 2.074, 7.786], [0.122, 1.333, 5.243], [4.276, 10.419, 4.254], [9.933, 9.558, 11.029], [2.021, 11.104, 3.473], [9.258, 6.473, 1.009], [10.481, 0.006, 1.92], [7.031, 3.046, 3.793], [9.005, 8.843, 3.195], [5.464, 10.112, 6.583], [4.93, 1.49, 8.113], [6.949, 9.848, 9.173], [10.471, 9.232, 8.225], [2.487, 2.365, 0.853], [2.843, 7.863, 6.832], [8.304, 4.507, 10.453], [0.342, 9.737, 5.16], [7.175, 10.373, 2.001], [4.345, 3.574, 10.041], [2.622, 8.482, 3.628], [7.67, 2.094, 1.238], [2.872, 6.815, 9.541], [10.313, 2.159, 10.39], [5.315, 7.478, 8.351], [8.985, 6.356, 4.62], [0.59, 8.884, 1.809], [6.659, 6.323, 0.199], [10.398, 6.64, 6.569], [3.531, 9.673, 9.038], [6.296, 0.822, 4.839], [10.334, 4.036, 4.79], [2.349, 10.837, 6.573], [10.288, 4.591, 8.582], [6.69, 9.369, 4.407], [6.567, 3.971, 8.379], [1.23, 10.654, 10.958], [3.704, 10.078, 1.663], [0.161, 7.226, 9.924], [1.482, 5.187, 5.822], [8.499, 8.485, 6.311], [7.818, 5.989, 7.022], [0.045, 3.111, 2.21], [4.489, 6.529, 1.866], [8.628, 11.077, 6.949], [7.645, 4.648, 1.913]], "Si": [[7.437, 9.107, 2.999], [8.745, 6.903, 6.148], [5.689, 10.461, 5.025], [3.187, 9.931, 3.152], [5.748, 7.251, 1.22], [0.122, 10.121, 0.842], [7.542, 1.845, 4.761], [8.596, 1.478, 7.513], [8.054, 5.507, 0.584], [6.932, 3.225, 2.183]], "W": [[1.499, 3.749, 1.423], [11.093, 3.098, 9.065], [4.965, 3.316, 8.404], [11.016, 5.622, 5.129], [3.625, 7.95, 8.433], [9.979, 8.35, 9.652], [1.748, 0.691, 5.174]], "Zn": [[8.277, 5.146, 8.598], [10.729, 9.709, 3.386], [6.238, 0.444, 9.416], [8.648, 0.577, 2.021], [9.983, 9.818, 6.391], [4.012, 10.972, 7.568], [4.258, 4.776, 2.317], [6.597, 8.077, 9.776], [1.42, 5.904, 10.397], [1.832, 8.58, 5.431], [5.569, 10.293, 0.951], [7.287, 9.603, 7.332], [3.064, 10.716, 10.945], [9.312, 6.914, 2.813], [1.655, 7.294, 2.293], [10.336, 2.379, 3.813], [8.416, 2.55, 10.562], [4.376, 2.292, 0.422], [2.278, 3.64, 6.599]]}}, "structure_relaxed_by_dft": {"cubic_cell_side_angstrom": 10.995, "positions_angstrom": {"O": [[3.945, 4.358, 7.187], [6.665, 7.68, 2.368], [1.656, 5.572, 1.173], [1.643, 2.697, 8.047], [2.502, 3.939, 2.857], [7.874, 2.347, 6.223], [5.309, 8.392, 0.175], [1.038, 3.915, 10.434], [2.716, 2.131, 5.239], [5.338, 3.38, 1.774], [8.364, 7.221, 9.231], [8.671, 1.15, 3.901], [0.295, 6.522, 3.534], [4.827, 0.598, 10.734], [7.735, 1.599, 8.847], [10.071, 1.901, 7.673], [0.114, 1.321, 5.198], [4.077, 10.421, 4.327], [9.807, 9.396, 10.929], [1.881, 10.956, 3.401], [9.145, 6.602, 0.871], [10.373, 0.028, 1.88], [7.005, 3.092, 3.777], [8.887, 8.798, 3.225], [5.355, 10.07, 6.591], [4.815, 1.58, 8.086], [6.972, 9.756, 9.155], [10.329, 9.052, 8.173], [2.469, 2.192, 0.881], [2.812, 7.766, 6.816], [8.313, 4.491, 10.339], [0.337, 9.594, 5.142], [7.088, 10.273, 1.96], [4.119, 3.681, 10.036], [2.63, 8.36, 3.6], [7.606, 2.125, 1.229], [3.021, 6.716, 9.517], [10.272, 2.051, 10.281], [5.372, 7.472, 8.167], [8.867, 6.26, 4.482], [0.625, 8.792, 1.78], [6.536, 6.221, 0.198], [10.248, 6.535, 6.457], [3.529, 9.596, 9.011], [6.151, 0.902, 4.816], [10.196, 3.941, 4.718], [2.247, 10.751, 6.605], [10.231, 4.441, 8.42], [6.489, 9.322, 4.352], [6.435, 3.972, 8.482], [1.198, 10.538, 10.768], [3.684, 10.017, 1.672], [0.226, 7.044, 9.799], [1.483, 5.156, 5.68], [8.322, 8.333, 6.226], [7.691, 5.768, 6.848], [10.957, 3.041, 2.11], [4.342, 6.507, 1.863], [8.483, 10.917, 6.836], [7.705, 4.676, 1.91]], "Si": [[7.317, 9.029, 2.993], [8.586, 6.758, 6.019], [5.542, 10.427, 5.028], [3.106, 9.846, 3.136], [5.628, 7.178, 1.205], [0.116, 10.013, 0.804], [7.452, 1.859, 4.733], [8.539, 1.423, 7.423], [8.003, 5.52, 0.542], [6.918, 3.287, 2.173]], "W": [[1.476, 3.614, 1.381], [0.055, 2.962, 8.922], [4.803, 3.398, 8.414], [10.872, 5.539, 5.007], [3.668, 7.888, 8.373], [9.876, 8.137, 9.594], [1.733, 0.663, 5.136]], "Zn": [[8.217, 5.07, 8.474], [10.639, 9.64, 3.362], [6.209, 0.467, 9.307], [8.542, 0.572, 1.971], [9.842, 9.639, 6.341], [3.894, 10.952, 7.576], [4.123, 4.761, 2.357], [6.569, 7.97, 9.693], [1.553, 5.758, 10.24], [1.814, 8.425, 5.391], [5.52, 10.193, 0.894], [7.156, 9.444, 7.287], [3.026, 10.683, 10.848], [9.314, 6.924, 2.715], [1.725, 7.191, 2.224], [10.209, 2.295, 3.725], [8.403, 2.546, 10.457], [4.379, 2.322, 0.466], [2.314, 3.629, 6.456]]}}, "run_times": ["melt and quench on the learned potential PET-MAD-S 1.6 (with VASP's single points, to correct its pressure), 6 runs (96 to 101 atoms): 2,150 to 3,484 s each on 16 vCPUs (AMD EPYC, Intel Xeon).", "r²SCAN+rVV10 relaxation in VASP, 6 runs (96 to 101 atoms): 930 to 3,825 s each on 16 vCPUs (AMD EPYC, Intel Xeon).", "r²SCAN response to a field in VASP, 4 runs (96 to 101 atoms): 2,972 to 3,815 s each on 16 vCPUs (AMD EPYC).", "r²SCAN+rVV10 force constants in VASP, 4 runs (96 to 101 atoms): 1,142 to 2,319 s each on 16 vCPUs (AMD EPYC).", "r²SCAN+rVV10 elastic constants in VASP, 6 runs (96 to 101 atoms): 1,708 to 3,000 s each on 16 vCPUs (AMD EPYC, Intel Xeon).", "HSE06 levels in VASP, 4 runs (96 to 101 atoms): 231 to 332 s each on 16 vCPUs (AMD EPYC, Intel Xeon).", "r²SCAN optical spectrum in VASP, 4 runs (96 to 101 atoms): 1,275 to 2,354 s each on 16 vCPUs (AMD EPYC, Intel Xeon).", "r²SCAN response to a field in VASP (again, by damped steps, as the Born charges had missed their sum rule) (96 atoms): 3,813 s on 16 vCPUs (AMD EPYC)."]}